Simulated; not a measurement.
{"formula": "Na2WO4", "space_group": "Fd-3m", "property": "the cohesive energy", "method": {"name": "diffusion Monte Carlo on cohesion, starting from the crystal as relaxed in r²SCAN", "program": "QMCPACK 4.4.0; Quantum ESPRESSO 7.5", "as_run": ["QMCPACK calculated the energy by diffusion Monte Carlo, with the nodes of LDA's orbitals, for the structure that r²SCAN relaxed, and moved no atom."], "by_quantity": ["cohesive energy: diffusion Monte Carlo"], "in_general": "Fixed-node diffusion Monte Carlo on LDA's orbitals with ccECP pseudopotentials, extrapolated from two supercells and two time steps, without vibrations or spin–orbit coupling. In our tests this set-up missed twelve simple crystals' measurements without zero-point energy (Goldzak et al., 2022) by 0.05 eV per atom on average and 0.12 at most. r²SCAN's average was 0.06. This set-up missed some compounds of Ti or later groups' metals by up to 0.8. Quantum ESPRESSO gives the crystal's orbitals and size corrections, and QMCPACK its energy. The free atoms are QMCPACK's on PySCF's orbitals, or PySCF's alone for H, Li, Be, Na and Mg. Our own scripts extrapolate the energies.", "caveats": ["In our tests, compounds of Nb, Mo, Rh, Pd, W and Pt were bound too weakly, by up to 1.5 eV for each such atom, so the cohesive energy of Na₂WO₄ may be up to 0.21 eV per atom too low, beyond its error.", "Spin–orbit coupling, which is left out, lowers the free atoms by about 0.05 eV per atom, by measured or calculated levels, so the cohesive energy of Na₂WO₄ is too high by up to about that much, here and in a functional alike.", "The error is that of the walks' statistics and of the extrapolation from two supercells to an endless crystal, with an allowance for the fixed nodes and the pseudopotentials. That allowance, 0.06 eV per atom, mostly cancels between two forms of one formula. But a run scatters by about 0.02, or about its statistical error where that is larger, and such scatter doesn't cancel."]}, "notes": ["QMCPACK calculated the energy by diffusion Monte Carlo, with the nodes of LDA's orbitals, for the structure that r²SCAN relaxed, and moved no atom.", "The error is that of the walks' statistics and of the extrapolation from two supercells to an endless crystal, with an allowance for the fixed nodes and the pseudopotentials. That allowance, 0.06 eV per atom, mostly cancels between two forms of one formula. But a run scatters by about 0.02, or about its statistical error where that is larger, and such scatter doesn't cancel. The statistical error is a chosen aim, which longer walks would lower."], "caution": "Some of these results are doubtful; see the notes after them.", "structure": {"origin_choice": 2, "cell": {"a": 9.089}, "sites": [["Na", "16c", 0, 0, 0], ["W", "8b", 0.375, 0.375, 0.375], ["O", "32e", 0.2617, 0.2617, 0.2617]], "relaxed_in": "r²SCAN", "starting_structure": "a measured one from the Crystallography Open Database"}, "values": {"cohesive_energy_by_diffusion_Monte_Carlo_in_eV_per_atom": 5.3, "correction_by_diffusion_Monte_Carlo_to_the_cohesive_energy_in_eV_per_atom": null}, "notes_on_the_results": {"notes": ["Cohesive energy by diffusion Monte Carlo: 5.30 ± 0.07 eV per atom, from free atoms with the same pseudopotentials, without zero-point motion.", "r²SCAN itself gives 5.41 eV per atom. The difference, −0.11, doesn't count as a correction, since this set-up may have a larger error for such a compound.", "The walks were in supercells of 14 and 42 atoms at a time step of 0.025 Ha⁻¹, and in the smaller at 0.05 too. Their cohesive energies were first corrected in LDA, by −0.001 and +0.008 eV per atom for their k-points, and by −0.436 and −0.145 for their size, after Kwee, Zhang and Krakauer (2008). The extrapolation to an endless crystal then changes the larger's by +0.016, and that to no time step by −0.046. The walks' statistics alone give an error of 0.030. In our tests, compounds of Nb, Mo, Rh, Pd, W and Pt were bound too weakly, by up to 1.5 eV for each such atom, so the cohesive energy of Na₂WO₄ may be up to 0.21 eV per atom too low, beyond its error. Spin–orbit coupling, which is left out, lowers the free atoms by about 0.05 eV per atom, by measured or calculated levels, so the cohesive energy of Na₂WO₄ is too high by up to about that much, here and in a functional alike."], "on_the_method": {"uncertainty_of_the_calculation": {"cohesive energy": "0.07 eV per atom"}}}, "run_times": {"this_calculation": ["Quantum ESPRESSO, LDA ground states without and with the KZK finite-size correction (14 atoms, 4×4×4 k-mesh, 420 Ry cutoff): 10 min on 16 vCPUs (AMD EPYC)."]}}